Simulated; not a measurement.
{"formula": "Ti2CuBi3", "space_group": "P-4m2", "property": "band gap", "method": {"name": "HSE06, without phonons or spin–orbit coupling", "program": "dft", "known_error": "In our tests HSE06 closed several narrow gaps, of up to 0.3 eV, and an optical one of 0.75 eV. A zero can also be false where the real crystal has a lower symmetry."}, "notes": ["The run keeps the crystal's symmetry, so it could miss a gap that needs orbitals or charges to order."], "caution": "Some of these results are doubtful; see the notes after them.", "structure": {"cell": {"a": 3.91, "c": 8.504}, "sites": [["Ti", "2g", 0, 0.5, 0.2605], ["Cu", "1a", 0, 0, 0], ["Bi", "1b", 0.5, 0.5, 0], ["Bi", "2g", 0, 0.5, 0.6296]], "relaxed_in": "r²SCAN", "starting_structure": "a guess, made by putting other elements into a known structure and scaling its cell"}, "values": {"band_gap_eV": 0.0, "sizes_of_the_largest_moments_within_atomic_spheres_μB": {"Ti": 0.57}}, "ground_state": {"method": "r²SCAN", "program": "dft", "energy_above_hull_meV_per_atom": 124, "band_gap_eV": 0.0, "band_gap_with_spin_orbit_eV": 0.0, "magnetic_order": "ferromagnetic", "kind_of_order_is_decided_in_this_method": false}, "notes_on_the_results": {"notes": ["Neither spin has a gap at the Fermi level in HSE06.", "HSE06's run for the gap ends with other moments than the ground state's: the net moment per formula unit goes from 0.85 to 1.36 μB.", "The remaining notes are on the crystal's structure and ground state.", "The magnetic order is undecided, since the lowest states are too close to rank with confidence. DFT often gives a metal weak moments that the real one lacks, so this one's may not be real."]}, "run_times": {"this_property": ["HSE06 single point with band energies (6 atoms, 128 k-points, bands at 5 k-points, spin-polarised): 67 s on 16 vCPUs (AMD EPYC).", "HSE06 single point (6 atoms, 128 k-points, spin-polarised): 70 s on 16 vCPUs (AMD EPYC).", "Together these used 37 vCPU-minutes."]}}